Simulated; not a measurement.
{"formula": "Pd6P", "space_group": "P2_1/c", "property": "plasma frequency and Fermi velocity", "method": {"name": "r²SCAN", "program": "The DFT code and BoltzTraP2 26.3.1", "known_error": "In our tests on 28 metals, its plasma frequencies missed the measured ones by 13% in the median and were mostly too high, most of all in the magnets Fe and FeSn, at 1.7 and 2.6 times the measured."}, "notes": ["BoltzTraP2 interpolated the bands from 16722 irreducible k-points. The sums over the Fermi surface are at 300 K, without spin–orbit coupling. The plasma frequency is Drude's, unscreened. All electrons are taken to have one mean free path λ, which isn't calculated. Correlations that make electrons heavier are left out."], "values": {"plasma_frequency_eV": 3.27, "rms_fermi_velocity_1e5_m_per_s": 3.61, "resistivity_times_mean_free_path_1e-16_ohm_m2": 18.4, "lowest_plasma_frequency_eV": 3.15, "highest_plasma_frequency_eV": 3.38, "resistivity_times_mean_free_path_along_best_axis_1e-16_ohm_m2": 17.4, "resistivity_times_mean_free_path_along_worst_axis_1e-16_ohm_m2": 20.0}, "structure": {"cell": {"a": 5.686, "b": 9.524, "c": 8.275, "beta": 110.24}, "sites": [["Pd", "4e", 0.0293, 0.1326, 0.0686], ["Pd", "4e", 0.1206, 0.0807, 0.7514], ["Pd", "4e", 0.2119, 0.1334, 0.435], ["Pd", "4e", 0.2738, 0.6349, 0.0683], ["Pd", "4e", 0.3665, 0.5808, 0.7511], ["Pd", "4e", 0.4589, 0.635, 0.4343], ["P", "4e", 0.3764, 0.2383, 0.2508]], "relaxed_in": "r²SCAN", "starting_structure": "a measured one from the Crystallography Open Database"}, "ground_state": {"method": "r²SCAN", "program": "dft", "energy_above_hull_meV_per_atom": 0, "magnetic_order": "none"}, "notes_on_the_results": {"notes": ["The plasma frequency is 3.38 eV along b, 3.28 at 24° from [101] and 3.15 at 2° from [10−1], with a root mean square of 3.27. On their own k-mesh, these sums have 0.47 states per eV and atom at the Fermi level.", "The resistivity times λ is 17.4 × 10⁻¹⁶ Ω m² along b, 17.9 at 11° from [101] and 20.0 at 11° from [10−1], with a harmonic mean of 18.4."]}, "run_times": {"this_property": ["r²SCAN single point with band energies, 89 runs (28 atoms, 96 k-points): from 42 s (bands at 65 k-points) to 5.8 min (bands at 363 k-points) on 16 vCPUs, summing to 2.6 h.", "BoltzTraP2, band interpolation and Boltzmann transport, 5 runs (28 atoms): from 4 s (14 bands, 65 irreducible k-points) to 63 s (15 bands, 2,863 irreducible k-points) on 4 vCPUs (AMD EPYC), summing to 88 s.", "BoltzTraP2, band interpolation and Boltzmann transport, 2 runs (28 atoms, 15 bands): 2.5 min (8,001 irreducible k-points) and 17 min (16,722 irreducible k-points) on 32 vCPUs.", "Together these used 52 vCPU-hours."]}}